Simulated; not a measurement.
{"formula": "Ni2Pt3Cu3", "space_group": "Immm", "property": "orbital make-up of the electronic states", "method": {"name": "r²SCAN, with Löwdin's projections of the states", "program": "our DFT code", "known_error": "In our tests on 61 crystals, our DFT code and VASP agreed within 0.05 eV on a centre and 1 point on a share nine times in ten, but another choice of orbitals often changes a share by 10 to 60% of itself, and typically moves a centre by 0.1 eV, or by 0.3 for an early metal's d and 0.7 for a metal's p."}, "notes": ["Our DFT code projects the states on free atoms' orbitals, made orthogonal by Löwdin's method, and our own script averages over energy, so counts and shares are approximate.", "A shell's centre is the mean energy of the middle 80% of its filled states, over all its element's atoms, and its marks are the means around their 10% and 90% points. Its count includes its share of the bonds, so a formally empty shell has one too.", "Energies are from the Fermi level, and states are counted down to −12 eV. A shell may have gaps between its marks, so its centre is a mean and needn't be a level. Weight in a distant band can pull a mark far out, and the centre too.", "Densities of states are of both spins, and are converged to about 5%, except beside narrow peaks and in dips. Those at the Fermi level are averaged over about 0.1 eV, so beside a steep edge they take in its tail.", "The rest of the states lies in shells that aren't named, such as most elements' outer s, or in no orbital, as between the atoms. Most metals' empty p shells aren't projected on, so their neighbours' counts and shares take in part of that weight.", "These states are calculated without spin–orbit coupling, which would split Pt 5d.", "The remaining notes are on the crystal's structure and ground state.", "r²SCAN can give a metal moments that are too large, or that the real one lacks, and can choose the wrong order."], "structure": {"cell": {"a": 3.633, "b": 3.78, "c": 14.933}, "sites": [["Ni", "4i", 0, 0, 0.2499], ["Pt", "2a", 0, 0, 0], ["Pt", "4j", 0.5, 0, 0.3679], ["Cu", "2c", 0.5, 0.5, 0], ["Cu", "4j", 0.5, 0, 0.1304]], "relaxed_in": "r²SCAN", "starting_structure": "a calculated one from the Alexandria database"}, "values": {"filled_shells": {"Ni 3d": {"electrons_per_atom": 8.8, "centre_eV": -2.04, "lower_mark_eV": -4.3, "upper_mark_eV": -0.5}, "Pt 5d": {"electrons_per_atom": 9.1, "centre_eV": -3.4, "lower_mark_eV": -5.6, "upper_mark_eV": -0.8}, "Cu 3d": {"electrons_per_atom": 9.7, "centre_eV": -2.61, "lower_mark_eV": -4.5, "upper_mark_eV": -1.2}}, "states_at_the_fermi_level_per_eV_per_atom": 0.71, "mean_states_per_eV_per_atom_in_ranges_from_the_fermi_level": {"−1.5 to 0 eV": 1.52, "−0.3 to 0 eV": 0.7, "0 to 0.3 eV": 0.82, "0 to 1.5 eV": 0.44}, "shares_at_the_fermi_level_percent": {"Ni 3d": 48, "Pt 5d": 28, "Cu 3d": 12, "the rest": 13}, "states_at_the_fermi_level_per_eV_per_atom_of_its_element": {"Ni 3d": 1.36, "Pt 5d": 0.53, "Cu 3d": 0.22}}, "ground_state": {"method": "r²SCAN", "program": "our DFT code", "energy_above_hull_meV_per_atom": 42, "magnetic_order": "antiferromagnetic"}, "notes_on_the_results": {"notes": ["Within 1.5 eV of the Fermi level the density of states, per eV and atom and averaged over about 0.1 eV, is highest (2.20) at the lower end of that range. Within 1.5 eV of the Fermi level it is lowest (0.27) at +1.25 eV."]}, "run_times": {"this_property": ["Our DFT code, r²SCAN single point with density of states (16 atoms, 270 k-points, 1,530-point k-mesh for the density of states, spin-polarised): 2.5 min on 16 vCPUs (AMD EPYC)."]}}